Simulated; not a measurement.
{"formula": "Na3Sb", "space_group": "P6_3/mmc", "property": "orbital make-up of the electronic states", "method": {"name": "r²SCAN+rVV10, with Löwdin's projections of the states", "program": "our DFT code", "known_error": "In our tests on 61 crystals, our DFT code and VASP agreed within 0.05 eV on a centre and 1 point on a share nine times in ten, but another choice of orbitals often changes a share by 10 to 60% of itself, and typically moves a centre by 0.1 eV, or by 0.3 for an early metal's d and 0.7 for a metal's p."}, "notes": ["Our DFT code projects the states on free atoms' orbitals, made orthogonal by Löwdin's method, and our own script averages over energy, so counts and shares are approximate.", "A shell's centre is the mean energy of the middle 80% of its filled states, over all its element's atoms, and its marks are the means around their 10% and 90% points. Its count includes its share of the bonds, so a formally empty shell has one too.", "Energies are from the valence-band top, and states are counted down to −17 eV. A shell may have gaps between its marks, so its centre is a mean and needn't be a level. Weight in a distant band can pull a mark far out, and the centre too.", "The shares of the highest filled and the lowest empty state are means over any states that are degenerate with them. Those within 0.3 eV can differ, since a flatter band nearby can outweigh that state.", "These states are calculated without spin–orbit coupling, which would split Sb 5p.", "The remaining notes are on the crystal's structure and ground state.", "Without spin–orbit coupling, a narrow gap in r²SCAN+rVV10 of a compound of Sb, Te, Hg or Tl can be too wide as well as too narrow.", "With spin–orbit coupling a gap in r²SCAN+rVV10 is usually too narrow, so it needn't be nearer the real one than the gap without."], "caution": "Some of these results are doubtful; see the notes after them.", "values": {"filled_shells": {"Sb 5s": {"electrons_per_atom": 1.7, "centre_eV": -7.87, "lower_mark_eV": -8.0, "upper_mark_eV": -7.1}, "Sb 5p": {"electrons_per_atom": 4.8, "centre_eV": -0.93, "lower_mark_eV": -1.9, "upper_mark_eV": -0.3}}, "shares_within_0.3_eV_of_the_valence_band_top_percent": {"Sb 5p": 96, "the rest": 4}, "shares_within_0.3_eV_of_the_conduction_band_bottom_percent": {"Sb 5s": 31, "Sb 5p": 11, "the rest": 58}, "shares_of_the_highest_filled_state_percent": {"Sb 5p": 98, "the rest": 2}, "shares_of_the_lowest_empty_state_percent": {"Sb 5s": 35, "the rest": 65}}, "structure": {"cell": {"a": 5.305, "c": 9.436}, "sites": [["Na", "2b", 0, 0, 0.25], ["Na", "4f", "1/3", "2/3", 0.5832], ["Sb", "2c", "1/3", "2/3", 0.25]], "relaxed_in": "r²SCAN+rVV10", "starting_structure": "a measured one from the Crystallography Open Database"}, "ground_state": {"method": "r²SCAN+rVV10", "program": "our DFT code", "energy_above_hull_meV_per_atom": 0, "magnetic_order": "none"}, "notes_on_the_results": {"notes": ["At the conduction-band bottom the band is so light that few k-points lie near it, so the shares within 0.3 eV of it may be off by 10 points.", "The rest of the states lies in shells that aren't named, such as most elements' outer s, or in no orbital, as between the atoms. At the conduction-band bottom it is so large that the named shells are a poor description. Most metals' empty p shells aren't projected on, so their neighbours' counts and shares take in part of that weight."]}, "run_times": {"this_property": ["Our DFT code, r²SCAN+rVV10 single point with density of states (8 atoms, 147 k-points, 864-point k-mesh for the density of states): 7 s on 16 vCPUs (AMD EPYC)."]}}